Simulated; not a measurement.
{"formula": "UReB3", "space_group": "P6_3/mmc", "property": "relaxed structure and formation energy", "method": {"name": "r²SCAN", "program": "dft", "known_error": "On compounds of Pa to Cm in our tests, with or without rVV10, it missed over 50 measured formation enthalpies by 0.07 to 0.08 eV per atom and 147 volumes by 2.2% on average."}, "notes": ["A learned potential took the relaxation's first steps, and DFT finished it. No distortion of lower symmetry was looked for, except any that an order of spins or orbitals brings, so the crystal may be unstable against one.", "The hull is built from a list of measured and predicted phases of these elements, in the same method. Most of those were relaxed by a learned potential and then loosely by DFT, which in a few left the potential's cell as it was.", "In our tests the cohesive energies of 22 transition metals missed by 0.4 eV per atom on average, and a compound carries its elements' errors in proportion.", "In our tests the cohesive energies of Th to Cm missed by up to 1 eV per atom.", "The states at the Fermi level are averaged over about 0.1 eV.", "Our list of phases has no other structure of this formula, so none was compared.", "A partly filled 5f shell has several states in r²SCAN, and a calculation can end in one that is up to 0.1 eV per atom above the lowest, with another gap and another ranking of the magnetic orders. In our tests, r²SCAN's volumes for metals with moments on uranium ran from 4% too small to 7% too large.", "The moments on uranium are the spins alone, without the orbital moment, which opposes the spin and is usually as large or larger. The real moments on uranium, and their order, may be quite different, and in many such metals they vanish.", "Uranium has no stable isotope, so this crystal is radioactive.", "DFT can miss strong correlation in the 5f bands of uranium, so the real states at the Fermi level may be quite different."], "caution": "Some of these results are doubtful; see the notes after them.", "values": {"formation_energy_eV_per_atom": -0.577, "energy_above_hull_meV_per_atom": 0, "cohesive_energy_eV_per_atom": 6.89, "band_gap_eV": 0.0, "states_at_fermi_level_per_eV_per_atom": 0.47, "unenhanced_sommerfeld_coefficient_mJ_per_K2_per_mol_of_atoms": 1.1, "density_g_per_cm3": 13.37, "volume_Å3_per_atom": 11.34, "magnetic_order": "antiferromagnetic", "kind_of_order_is_decided_in_this_method": false, "net_moment_μB_per_formula_unit": 0.0, "formation_energy_with_spin_orbit_eV_per_atom": -0.618, "band_gap_with_spin_orbit_eV": 0.0, "states_at_fermi_level_with_spin_orbit_per_eV_per_atom": 0.75, "dimensions_of_bonding": 3, "is_polar": false, "nearest_neighbours_Å": {"B–B": 1.73, "Re–B": 2.31, "U–B": 2.58}, "neighbours": {"U": "12 B (6 at 2.58 and 6 at 2.74 Å) and 6 Re at 3.19 Å", "Re": "6 B at 2.31 Å, 2 Re at 2.55 Å and 6 U at 3.19 Å [ReB₆ octahedron]", "B": "2 B at 1.73 Å (60° apart), 2 Re at 2.31 Å and 4 U (2 at 2.58 and 2 at 2.74 Å)"}, "shortest_distances_of_other_pairs_Å": {"U–U": 3.88}, "lowest_mixture_of_other_formulas": [{"formula": "U2ReB6", "space_group": "Pbam", "share_of_atoms": 0.771, "formation_energy_eV_per_atom": -0.602, "structure_is_from": "the Materials Project"}, {"formula": "Re3B", "space_group": "Cmcm", "share_of_atoms": 0.114, "formation_energy_eV_per_atom": -0.226, "structure_is_from": "the Materials Project"}, {"formula": "UReB2", "space_group": "Pnma", "share_of_atoms": 0.114, "formation_energy_eV_per_atom": -0.48, "structure_is_by_analogy": true}], "energy_above_that_mixture_meV_per_atom": -32}, "measured": ["Measured at an unlisted temperature: a = 5.083 Å and c = 5.095 Å (Doklady Akademii Nauk Ukrainskoi SSR, Serie B: Geol.Khim.Biol., Nauki, page 34, 1987; COD 1510951). The relaxed volume is 0.5% smaller. In the measured cell, the relaxed fractional coordinates put every atom within 0.06 Å of its measured place. One B atom's 2 nearest B in the measured crystal lie at a mean of 1.64 Å, and in the relaxed one the same atoms lie at a mean of 1.72 Å. Either the calculation or the measurement may be at fault, since published coordinates are often much less sure than the cell.", "Measured: volume 11.40 Å³/atom (diffraction)."], "structure": {"cell": {"a": 5.068, "c": 5.099}, "sites": [["U", "2c", "1/3", "2/3", 0.25], ["Re", "2a", 0, 0, 0], ["B", "6h", 0.7801, 0.5602, 0.25]], "relaxed_in": "r²SCAN", "before_relaxation": {"source": "a measured one from the Crystallography Open Database", "space_group": "P6_3/mmc", "cell": {"a": 5.083, "c": 5.095}, "sites": [["U", "2c", "1/3", "2/3", 0.25], ["Re", "2a", 0, 0, 0], ["B", "6h", 0.774, 0.548, 0.25]]}}, "notes_on_the_results": {"notes": ["The values with spin–orbit coupling rest on a further run, with no atom moved and the spins started along c. All the others leave it out. With Pa to Cm we haven't tested the coupling's effect on the formation energy, which can differ much between functionals. The coupling's change in the states at the Fermi level is so large that it may come from a sharp peak in the density of states, and is then unreliable.", "The formation energy is relative to α-U, hcp Re and α-rhombohedral B.", "The relaxed crystal is itself among the listed phases, one from the Materials Project, and the Materials Project or the COD lists a sample in its space group.", "The magnetic order is undecided, since the lowest states are too close to rank with confidence. DFT often gives a metal weak moments that the real one lacks, so this one's may not be real.", "Spin–orbit coupling takes its largest spin moment from 0.51 to 0.06 μB."]}, "run_times": {"relaxation_and_ground_state": ["r²SCAN single point, 5 runs (10 atoms): from 10 s (8×8×8 k-mesh, light settings) to 2.1 min (10×10×10 k-mesh, spin-polarised) on 4 vCPUs (AMD EPYC), summing to 6.1 min.", "r²SCAN single point, 7 runs (20 atoms, spin-polarised): from 31 s (256 k-points, light settings) to 3.1 min (500 k-points) on 16 vCPUs (AMD EPYC), summing to 8.9 min.", "r²SCAN relaxation, 2 runs (spin-polarised, 5 steps): 67 s (10 atoms, 8×8×8 k-mesh) and 3.5 min (20 atoms, 500 k-points) on 16 vCPUs (AMD EPYC).", "r²SCAN single point with band energies (20 atoms, 500 k-points, bands at 205 k-points, spin-polarised): 3.6 min on 16 vCPUs (AMD EPYC).", "r²SCAN single point with density of states (20 atoms, 96 k-points, 768-point k-mesh for the density of states, spin-polarised): 45 s on 16 vCPUs (AMD EPYC).", "r²SCAN+SOC single point with density of states (20 atoms, 96 k-points, 768-point k-mesh for the density of states): 12 min on 16 vCPUs (AMD EPYC).", "Together these used 8.4 vCPU-hours."]}}